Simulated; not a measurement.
{"formula": "Nb3CoB7", "space_group": "Cmcm", "property": "optical response and colour of a metal", "method": {"name": "r²SCAN", "program": "dft", "known_error": "In our tests on 21 metals, its reflectance near 633 nm missed the measured one by 4 percentage points in the median, but by 19 to 28 in copper, TiN and AuAl₂, and in an earlier test by 38 in VN."}, "notes": ["The spectrum is that of independent particles, without local fields or spin–orbit coupling. The free electrons' damping isn't calculated, but taken as 0.1 eV. The transitions between bands are smeared by 0.1 eV, and their lifetimes, which would smooth peaks and dips, are left out.", "A reflectance is a flat surface's at normal incidence, and the colour is that of its mirror reflection in daylight. They and ε are means over polarisations. The film is free-standing and has that mean ε, and the sunlight is AM1.5G. The sphere is far smaller than the wavelength, and a value for a range is a mean over photon energy.", "The lowest plasmon is taken as the first energy at which ε₁ rises through zero with an ε₂ under 2, or under 5 if that zero is sharp. The strongest peak of energy loss can lie far higher. Over 8 eV ε₁ often grazes zero, so the plasmon can be many eV wide, and another zero could have counted. Its energy hasn't been tested against measurement.", "The remaining notes are on the crystal's structure and ground state.", "r²SCAN puts the magnetic metals Cr, Fe and Co too low in energy beside many of their compounds, so one that has been made can seem unstable, most of all where that element is among its competing phases."], "values": {"unscreened_plasma_energy_of_free_electrons_eV": 3.49, "polarisation_of_plasmon_and_onset": "none, as they are those of the mean ε", "lowest_plasmon_eV": 23.42, "interband_onset_eV": null, "reflectance_percent": {"450 nm": 50, "550 nm": 60, "633 nm": 62, "650 nm": 63}, "permittivity_at_633_nm": {"ε1": -5.3, "ε2": 26}, "interband_ε2": {"0.5 eV": 89, "0.75 eV": 62, "1 eV": 47, "1.25 eV": 41, "1.5 eV": 35, "2 eV": 25, "3 eV": 14, "5 eV": 10}, "plasmonic_quality_−ε1/ε2_at_633_nm": 0.2, "colour_CIELAB": {"L*": 82, "a*": -1, "b*": 8, "C*": 8}, "sunlight_absorbed_by_an_opaque_piece_percent": 38, "daylight_through_a_10_nm_film_percent": 20, "width_of_hyperbolic_range_eV": 0.0, "absorption_of_a_small_sphere_in_water_um2_per_um3": {"400 to 700 nm": 15, "700 to 1350 nm": 3.8}, "mean_interband_ε2_from_800_to_2500_nm": 51}, "structure": {"cell": {"a": 3.165, "b": 14.377, "c": 8.751}, "sites": [["Nb", "4c", 0, 0.2471, 0.25], ["Nb", "8f", 0, 0.1067, 0.5544], ["Co", "4c", 0, 0.0491, 0.25], ["B", "4c", 0, 0.4328, 0.25], ["B", "8f", 0, 0.2727, 0.5325], ["B", "8f", 0, 0.3676, 0.651], ["B", "8f", 0, 0.4853, 0.5939]], "relaxed_in": "r²SCAN", "starting_structure": "a calculated one from the Alexandria database"}, "ground_state": {"method": "r²SCAN", "program": "dft", "energy_above_hull_meV_per_atom": 41, "magnetic_order": "none"}, "notes_on_the_results": {"notes": ["The free electrons' plasma energy is 3.49 eV (3.6 along a, 3.5 along b and 3.5 along c). The mean ε₁ first rises through zero at 3.12 eV, but with an ε₂ of 13 that is too damped to count as a plasmon. The lowest zero that is sharp, or has little loss, is the plasmon at 23.42 eV.", "The mean ε₂ of the transitions between bands is already over 1 at 0.3 eV, the lowest energy that is looked at, so no onset is given. A clear window, in which it stays under 1 just above the plasmon, is looked for only where the plasmon lies under 5 eV.", "At 633 nm, depending on the polarisation, it reflects 65% along a, 60% along b and 62% along c, a contrast of 5 points.", "The absorption of a small sphere of it in water has no strong, clear peak between 0.5 and 5 eV, but rises to 42 μm² per μm³ by 5 eV. The sphere's plasmon needs ε₁ near −3.5 and a small ε₂.", "From 5.84 eV to 6.98 eV, ε₁ is negative for one polarisation and positive for another, and that is the widest of several such stretches. But to count as hyperbolic it has to be larger in size than ε₂ in both, and no such range is 0.05 eV wide. Within that stretch it comes nearest at 6.08 eV, where ε is −1.0 + 10i along a, 0.49 + 8.8i along b and 1.1 + 11i along c."]}, "run_times": {"this_property": ["r²SCAN single point with independent-particle optics (22 atoms, 375 k-points, 190 bands, k·p interpolation between the k-points): 50 s on 16 vCPUs (AMD EPYC)."]}}